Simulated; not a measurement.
{"formula": "SrRh4In2Ge4", "space_group": "I-42m", "property": "plasma frequency and Fermi velocity", "method": {"name": "r²SCAN", "program": "The DFT code and BoltzTraP2 26.3.1", "known_error": "In our tests on 28 metals, its plasma frequencies missed the measured ones by 13% in the median and were mostly too high, most of all in the magnets Fe and FeSn, at 1.7 and 2.6 times the measured."}, "notes": ["BoltzTraP2 interpolated the bands from 244 irreducible k-points. The sums over the Fermi surface are at 300 K, without spin–orbit coupling. The plasma frequency is Drude's, unscreened. All electrons are taken to have one mean free path λ, which isn't calculated. Correlations that make electrons heavier are left out."], "caution": "Some of these results are doubtful; see the notes after them.", "values": {"plasma_frequency_eV": 1.0, "rms_fermi_velocity_1e5_m_per_s": 2.19, "resistivity_times_mean_free_path_1e-16_ohm_m2": 124, "lowest_plasma_frequency_eV": 0.94, "highest_plasma_frequency_eV": 1.12, "resistivity_times_mean_free_path_along_best_axis_1e-16_ohm_m2": 120, "resistivity_times_mean_free_path_along_worst_axis_1e-16_ohm_m2": 127}, "structure": {"cell": {"a": 6.929, "c": 8.712}, "sites": [["Sr", "2a", 0, 0, 0], ["Rh", "8i", 0.1569, 0.1569, 0.3974], ["In", "4c", 0, 0.5, 0], ["Ge", "8i", 0.1834, 0.1834, 0.6923]], "relaxed_in": "r²SCAN", "starting_structure": "a calculated one, made by putting other elements into a structure from the Materials Project or the Crystallography Open Database and relaxing it with the learned potential PET-OMat"}, "ground_state": {"method": "r²SCAN", "program": "dft", "energy_above_hull_meV_per_atom": 3, "magnetic_order": "none"}, "notes_on_the_results": {"notes": ["The plasma frequency is 0.94 eV in the ab plane and 1.12 along c, with a root mean square of 1.00. On their own k-mesh, these sums have 0.15 states per eV and atom at the Fermi level.", "The resistivity times λ is 127 × 10⁻¹⁶ Ω m² in the ab plane and 120 along c, with a harmonic mean of 124.", "In this method it has few carriers, whose number rests on a slight overlap of the bands, so these figures are only rough."]}, "run_times": {"this_property": ["r²SCAN single point with band energies (11 atoms, 192 k-points, bands at 40 k-points): 32 s on 4 vCPUs (AMD EPYC).", "r²SCAN single point with band energies, 4 runs (11 atoms, 192 k-points): from 14 s (bands at 102 k-points) to 37 s (bands at 320 k-points) on 16 vCPUs (AMD EPYC), summing to 1.8 min.", "BoltzTraP2, band interpolation and Boltzmann transport, 3 runs (11 atoms, 4 bands): from 3 s (40 irreducible k-points) to 4 s (244 irreducible k-points) on 4 vCPUs (AMD EPYC), summing to 11 s.", "Together these used 31 vCPU-minutes."]}}